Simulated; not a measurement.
{"formula": "Ti6Sn2N", "space_group": "P-3m1", "property": "electric field gradients and quadrupole couplings", "method": {"name": "r²SCAN", "program": "dft", "known_error": "In our tests on 74 crystals, none a known magnet or with a U, 83 quadrupole couplings lay typically 10% from the measured ones, but small ones can be far off, and in four salts with nearly degenerate d orbitals Fe's Mössbauer splittings were mostly 1.6 to 3 times too large."}, "notes": ["The gradients are for atoms at rest. Vzz is the tensor's principal value of largest size. A coupling is the size of eQVzz/h, for the isotope's tabulated quadrupole moment Q (Stone, IAEA, INDC(NDS)-0833, 2021).", "Spin–orbit coupling is left out, which can move the gradients at and beside Sn. In our tests it moved some heavy elements' by next to nothing, and Bi's in Bi₂Se₃ by over half.", "The gradients are those of the magnetic state, whose order, uneven filling of the orbitals or slight distortion can give a site a gradient or an asymmetry that the structure's symmetry forbids. Where it makes a site's atoms differ, the largest is given. An NQR line leaves out the hyperfine field of that order, which would split it."], "caution": "Some of these results are doubtful; see the notes after them.", "structure": {"cell": {"a": 5.913, "c": 4.803}, "sites": [["Ti", "6i", 0.1627, 0.8373, 0.2574], ["Sn", "2d", "1/3", "2/3", 0.7564], ["N", "1a", 0, 0, 0]], "relaxed_in": "r²SCAN", "starting_structure": "a calculated one from the Open Quantum Materials Database"}, "values": {"sites": {"Ti": {"Vzz_1e21_V_per_m2": -4.37, "asymmetry": 0.92, "isotope": "49Ti", "quadrupole_coupling_size_MHz": 26.1, "highest_NQR_line_MHz": 5.09}, "Sn": {"Vzz_1e21_V_per_m2": 0.72, "asymmetry": 0.0}, "N": {"Vzz_1e21_V_per_m2": -0.3, "asymmetry": 0.0, "Vzz_axis": "along c", "isotope": "14N", "quadrupole_coupling_size_MHz": 0.147, "highest_NQR_line_MHz": 0.111}}}, "ground_state": {"method": "r²SCAN", "program": "dft", "energy_above_hull_meV_per_atom": 0, "magnetic_order": "antiferromagnetic", "kind_of_order_is_decided_in_this_method": false}, "notes_on_the_results": {"notes": ["By Löwdin's projections, N's p orbital along the axis of Vzz holds 1.42 electrons, and the two across it 1.42 each on average. These counts move charge from anions to cations, so they compare only between sites with like neighbours, and to about 0.03 electron. In our tests an imbalance of under 0.2 electron followed the gradient poorly.", "At Ti and Sn, a coarser mesh of k-points may change the gradient by up to a quarter, or by 0.04 × 10²¹ V/m² where it is small.", "Where the asymmetry is near 1, Vzz's sign and axis say little.", "The remaining notes are on the crystal's structure and ground state.", "The magnetic order is undecided, since the lowest states are too close to rank with confidence. Only some starts reach its moments, and DFT often gives such a metal moments that the real one lacks, so this one's may not be real."]}, "run_times": {"this_property": ["r²SCAN single point with electric field gradients, 2 runs (18 atoms, spin-polarised): 24 s (375 k-points) and 45 s (847 k-points) on 16 vCPUs (AMD EPYC).", "r²SCAN single point (18 atoms, 450 k-points, spin-polarised): 44 s on 16 vCPUs (AMD EPYC).", "Together these used 30 vCPU-minutes."]}}